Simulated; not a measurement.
{"formula": "YbIn2Se4", "space_group": "Cccm", "property": "band gap under pressure", "method": {"name": "r²SCAN+rVV10, from cells of slightly less and more volume with the shape and atoms relaxed, at 0 K", "program": "dft", "known_error": "In our tests of r²SCAN on nine mostly stiff crystals without moments, the gap's dE/d ln V was on average 1.0 eV from the measured one and its dE/dP 7 meV per GPa, though a soft crystal's error per GPa can be many times that."}, "notes": ["The remaining notes are on the crystal's structure and ground state.", "r²SCAN binds trivalent Yb too weakly, by about 0.6 eV for each Yb atom beyond its usual error, and divalent YbCl₂ by 0.4, in our tests against measurement.", "r²SCAN puts ytterbium's filled 4f states too high, so the real gap may be much wider than r²SCAN's."], "caution": "Some of these results are doubtful; see the notes after them.", "values": {"gap_slope_with_pressure_meV_per_GPa": -13.8, "gap_slope_with_log_volume_eV": 0.53, "least_direct_gap_slope_with_log_volume_eV": 0.54, "hydrostatic_bulk_modulus_GPa": 38.3}, "structure": {"cell": {"a": 6.792, "b": 10.431, "c": 10.553}, "sites": [["Yb", "4a", 0, 0, 0.25], ["In", "8l", 0.0049, 0.2808, 0], ["Se", "8k", 0.25, 0.25, 0.1889], ["Se", "8l", 0.2114, 0.936, 0]], "relaxed_in": "r²SCAN+rVV10", "starting_structure": "a calculated one from the Materials Project"}, "ground_state": {"method": "r²SCAN+rVV10", "program": "dft", "energy_above_hull_meV_per_atom": 40, "band_gap_eV": 0.06, "band_gap_with_spin_orbit_eV": 0.0, "magnetic_order": "none"}, "notes_on_the_results": {"notes": ["With 1% less and more volume (steps of 0.01 in ln V), and the shape and atoms relaxed, the pressure changes by +0.39 and −0.37 GPa, which is a bulk modulus of 38.3 GPa. Each 1% of volume changes a by 0.16%, b by 0.49% and c by 0.35%.", "The r²SCAN+rVV10 gap changes by −5 meV when squeezed and by +6 meV when stretched, so dE/d ln V is 0.53 eV and dE/dP is −13.8 meV per GPa.", "The gap stays direct, so the least direct gap has nearly the same slope.", "A slope of under 1 eV in the volume is within the method's error, so even its sign is unsure.", "Spin–orbit coupling closes the gap in r²SCAN+rVV10, so these values, which leave it out, may be far off.", "The remaining notes are on the crystal's structure and ground state.", "Spin–orbit coupling takes the ground state's density of states at the Fermi level from 0.00 to 5.67 per eV per atom."]}, "run_times": {"this_property": ["r²SCAN+rVV10 relaxation in a fixed cell, 6 runs (14 atoms, 256 k-points): from 33 s (1 step) to 60 s (4 steps) on 16 vCPUs (Intel Xeon), summing to 5.1 min.", "r²SCAN+rVV10 single point with band energies, 3 runs (14 atoms, 144 k-points, bands at 134 k-points): 26 to 39 s each on 16 vCPUs (Intel Xeon), summing to 96 s.", "Together these used 1.8 vCPU-hours."]}}